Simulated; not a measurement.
{"formula": "Ca2ZnSb2", "space_group": "Pnma", "property": "electric field gradients and quadrupole couplings", "method": {"name": "r²SCAN+rVV10", "program": "dft", "known_error": "In our tests on 74 crystals, 83 quadrupole couplings of various elements lay typically 10% from the measured ones, and within 25% four times in five, though small ones can be far off."}, "notes": ["The gradients are for atoms at rest. Vzz is the tensor's principal value of largest size. A coupling is the size of eQVzz/h, for the isotope's tabulated quadrupole moment Q (Stone, IAEA, INDC(NDS)-0833, 2021). A site's number counts its element's sites in the structure's order.", "Spin–orbit coupling is left out, which can move the gradients at and beside Sb. In our tests it moved some heavy elements' by next to nothing, and Bi's in Bi₂Se₃ by over half.", "The remaining notes are on the crystal's structure and ground state.", "With spin–orbit coupling a gap in r²SCAN+rVV10 is usually too narrow, so it needn't be nearer the real one than the gap without."], "caution": "Some of these results are doubtful; see the notes after them.", "structure": {"cell": {"a": 7.188, "b": 4.522, "c": 17.019}, "sites": [["Ca", "4c", 0.019, 0.25, 0.232], ["Ca", "4c", 0.2275, 0.25, 0.4513], ["Zn", "4c", 0.1419, 0.25, 0.6582], ["Sb", "4c", 0.2605, 0.25, 0.8178], ["Sb", "4c", 0.2608, 0.25, 0.0813]], "relaxed_in": "r²SCAN+rVV10", "starting_structure": "a guess, made by putting other elements into another crystal's structure, and relaxing or resizing it with learned potentials"}, "values": {"sites": {"Ca1": {"Vzz_1e21_V_per_m2": 1.1, "asymmetry": 0.17, "isotope": "43Ca", "quadrupole_coupling_size_MHz": 1.09, "highest_NQR_line_MHz": 0.232}, "Ca2": {"Vzz_1e21_V_per_m2": 2.11, "asymmetry": 0.11, "isotope": "43Ca", "quadrupole_coupling_size_MHz": 2.08, "highest_NQR_line_MHz": 0.445}, "Zn": {"Vzz_1e21_V_per_m2": 2.16, "asymmetry": 0.59, "isotope": "67Zn", "quadrupole_coupling_size_MHz": 6.36, "highest_NQR_line_MHz": 1.8}, "Sb1": {"Vzz_1e21_V_per_m2": 15.6, "asymmetry": 0.82, "Vzz_axis": "at 42° to its shortest bond (to Zn)", "isotope": "121Sb", "quadrupole_coupling_size_MHz": 205, "highest_NQR_line_MHz": 55.9}, "Sb2": {"Vzz_1e21_V_per_m2": -15.4, "asymmetry": 0.38, "Vzz_axis": "at 83° to its shortest bond (to Zn)", "isotope": "121Sb", "quadrupole_coupling_size_MHz": 202, "highest_NQR_line_MHz": 59.1}}}, "ground_state": {"method": "r²SCAN+rVV10", "program": "dft", "energy_above_hull_meV_per_atom": 0, "magnetic_order": "none"}, "notes_on_the_results": {"notes": ["By Löwdin's projections, Sb1's p orbital along the axis of Vzz holds 1.38 electrons, and the two across it 1.46 each on average; Sb2's p orbital along the axis of Vzz holds 1.52 electrons, and the two across it 1.43 each on average. These counts move charge from anions to cations, so they compare only between sites with like neighbours, and to about 0.03 electron. In our tests an imbalance of under 0.2 electron followed the gradient poorly.", "Where the asymmetry is near 1, Vzz's sign and axis say little.", "The remaining notes are on the crystal's structure and ground state.", "In r²SCAN+rVV10, a gap as narrow as this crystal's is often half the real one, or less."]}, "run_times": {"this_property": ["r²SCAN+rVV10 single point with electric field gradients (20 atoms, 80 k-points): 18 s on 16 vCPUs (AMD EPYC).", "r²SCAN+rVV10 single point (20 atoms, 80 k-points): 22 s on 16 vCPUs (AMD EPYC).", "Together these used 11 vCPU-minutes."]}}